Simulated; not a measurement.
{"material": "amorphous In₀.₆La₀.₄O₁.₅ on GaN", "family": "amorphous insulators on GaN and silicon carbide", "design": {"channel": "GaN", "host": "In", "guest": "La", "share": 0.4, "nitrogen": 0}, "what": "one periodic stack of amorphous In₀.₆La₀.₄O₁.₅ and GaN(0001), with two interfaces", "formula": "Ga120In26La18H18N120O75", "method": "Quenched from the melt with the learned potential PET-MAD, and partly relaxed in r²SCAN with the channel's inner planes held. The barriers use this stack's line-up, HSE06 edges for the channel, and dielectric-dependent PBE0 edges for the vibrating glass. The channel is two mirrored halves, whose backs are capped with hydrogen and face each other across a gap.", "check_against_measurements": {"summary": "Barriers for holes were compared with 18 photoemission values from three groups, mostly of simple oxides on GaN. A change of insulator within one group's values was 0.63 eV off, against 1.03 eV for predicting no change, but among the metal oxides alone it was hardly better than predicting no change. Barriers for electrons failed the same check (1.6 eV off, no better than no change), and oxynitrides, the interface's own dipole and the other properties are unchecked.", "properties": {"barrier for holes": {"bar": "missed, with an error in a change of 0.63 eV, where 0.5 was allowed and predicting no change gives 1.03", "least_change_taken_as_resolved": "0.65 eV"}}, "failed": {"barrier for electrons": "an error in a change of 1.63 eV, against a bar of 0.50 and 1.60 for predicting no change"}}, "known_limit": "Against 12 measured cases on GaN and SiC, ten of this method's conduction edges were within about 0.8 eV, as often high as low. MgO's was about 3 eV too low, and that of an oxide of Al and Ti 1.5 eV too high. So a change in the barrier for electrons between insulators was no better than predicting none.", "caveats": ["By our own rule, a cell is partly crystallised if its cations' strongest Bragg peak is over half a perfect crystal's. Glassy ones have 0.15 to 0.4 of it, and some lie between.", "The hybrid's gaps of these glasses can miss those of real films by about 2 eV either way. Silica's is 9.9 eV against a measured 8.9 (Afanas'ev and Stesmans, 2000), and MgO's barriers on GaN are 2.3 eV for holes and 0.1 for electrons, against a measured 1.2 and 2.8 (Supardan and colleagues, 2019)."], "quench_ps": 13.8, "partly_crystallised": false, "strongest_bragg_peak_of_the_cations": 0.315, "barriers_ev": {"electrons": -0.811, "holes": 1.225}, "r2scan_gap_at_one_k_point_ev": 1.649, "largest_force_left_ev_angstrom": 0.142, "structure_from_learned_potential": {"lattice_angstrom": [[9.567, 5.524, 0.0], [-9.567, 5.524, 0.0], [0.0, 0.0, 48.115]], "sites_fractional": [["Ga", 0.9978, 0.5061, 0.5843], ["Ga", 0.1703, 0.8338, 0.5833], ["Ga", 0.9981, 0.9974, 0.5823], ["Ga", 0.1695, 0.3372, 0.5836], ["Ga", 0.3313, 0.669, 0.582], ["Ga", 0.3274, 0.1654, 0.5837], ["Ga", 0.5083, 0.5005, 0.5831], ["Ga", 0.6645, 0.8356, 0.5838], ["Ga", 0.5032, 0.0057, 0.5833], ["Ga", 0.6608, 0.3297, 0.5846], ["Ga", 0.8329, 0.6702, 0.5743], ["Ga", 0.8377, 0.1723, 0.5836], ["N", 0.1638, 0.6662, 0.5692], ["N", 0.334, 0.0028, 0.5698], ["N", 0.1629, 0.1666, 0.57], ["N", 0.3397, 0.5035, 0.5703], ["N", 0.4998, 0.8368, 0.5697], ["N", 0.4959, 0.3291, 0.5698], ["N", 0.6675, 0.6727, 0.5683], ["N", 0.8326, 0.0018, 0.5701], ["N", 0.6709, 0.1704, 0.57], ["N", 0.827, 0.4986, 0.5697], ["N", 0.0042, 0.834, 0.5686], ["N", 0.0031, 0.3408, 0.5704], ["Ga", 0.1661, 0.6663, 0.5291], ["Ga", 0.3339, 0.0008, 0.5294], ["Ga", 0.1668, 0.1673, 0.5294], ["Ga", 0.3341, 0.5003, 0.5296], ["Ga", 0.5, 0.8342, 0.5294], ["Ga", 0.4994, 0.3324, 0.5295], ["Ga", 0.6645, 0.6675, 0.5279], ["Ga", 0.8328, 0.0003, 0.5295], ["Ga", 0.6672, 0.1669, 0.5295], ["Ga", 0.8325, 0.4972, 0.5286], ["Ga", 0.003, 0.8355, 0.5279], ["Ga", 0.0006, 0.3343, 0.5298], ["N", 0.0, 0.5, 0.5159], ["N", 0.1667, 0.8333, 0.5159], ["N", 0.0, 0.0, 0.5159], ["N", 0.1667, 0.3333, 0.5159], ["N", 0.3333, 0.6667, 0.5159], ["N", 0.3333, 0.1667, 0.5159], ["N", 0.5, 0.5, 0.5159], ["N", 0.6667, 0.8333, 0.5159], ["N", 0.5, 0.0, 0.5159], ["N", 0.6667, 0.3333, 0.5159], ["N", 0.8333, 0.6667, 0.5159], ["N", 0.8333, 0.1667, 0.5159], ["Ga", 0.0, 0.5, 0.4752], ["Ga", 0.1667, 0.8333, 0.4752], ["Ga", 0.0, 0.0, 0.4752], ["Ga", 0.1667, 0.3333, 0.4752], ["Ga", 0.3333, 0.6667, 0.4752], ["Ga", 0.3333, 0.1667, 0.4752], ["Ga", 0.5, 0.5, 0.4752], ["Ga", 0.6667, 0.8333, 0.4752], ["Ga", 0.5, 0.0, 0.4752], ["Ga", 0.6667, 0.3333, 0.4752], ["Ga", 0.8333, 0.6667, 0.4752], ["Ga", 0.8333, 0.1667, 0.4752], ["N", 0.1667, 0.6667, 0.4619], ["N", 0.3333, 1.0, 0.4619], ["N", 0.1667, 0.1667, 0.4619], ["N", 0.3333, 0.5, 0.4619], ["N", 0.5, 0.8333, 0.4619], ["N", 0.5, 0.3333, 0.4619], ["N", 0.6667, 0.6667, 0.4619], ["N", 0.8333, 1.0, 0.4619], ["N", 0.6667, 0.1667, 0.4619], ["N", 0.8333, 0.5, 0.4619], ["N", 0.0, 0.8333, 0.4619], ["N", 1.0, 0.3333, 0.4619], ["Ga", 0.1667, 0.6667, 0.4212], ["Ga", 0.3333, 1.0, 0.4212], ["Ga", 0.1667, 0.1667, 0.4212], ["Ga", 0.3333, 0.5, 0.4212], ["Ga", 0.5, 0.8333, 0.4212], ["Ga", 0.5, 0.3333, 0.4212], ["Ga", 0.6667, 0.6667, 0.4212], ["Ga", 0.8333, 1.0, 0.4212], ["Ga", 0.6667, 0.1667, 0.4212], ["Ga", 0.8333, 0.5, 0.4212], ["Ga", 0.0, 0.8333, 0.4212], ["Ga", 1.0, 0.3333, 0.4212], ["N", 0.0, 0.5, 0.4079], ["N", 0.1667, 0.8333, 0.4079], ["N", 0.0, 0.0, 0.4079], ["N", 0.1667, 0.3333, 0.4079], ["N", 0.3333, 0.6667, 0.4079], ["N", 0.3333, 0.1667, 0.4079], ["N", 0.5, 0.5, 0.4079], ["N", 0.6667, 0.8333, 0.4079], ["N", 0.5, 0.0, 0.4079], ["N", 0.6667, 0.3333, 0.4079], ["N", 0.8333, 0.6667, 0.4079], ["N", 0.8333, 0.1667, 0.4079], ["Ga", 0.0, 0.5, 0.3672], ["Ga", 0.1667, 0.8333, 0.3672], ["Ga", 0.0, 0.0, 0.3672], ["Ga", 0.1667, 0.3333, 0.3672], ["Ga", 0.3333, 0.6667, 0.3672], ["Ga", 0.3333, 0.1667, 0.3672], ["Ga", 0.5, 0.5, 0.3672], ["Ga", 0.6667, 0.8333, 0.3672], ["Ga", 0.5, 0.0, 0.3672], ["Ga", 0.6667, 0.3333, 0.3672], ["Ga", 0.8333, 0.6667, 0.3672], ["Ga", 0.8333, 0.1667, 0.3672], ["N", 0.1667, 0.6667, 0.3539], ["N", 0.3333, 1.0, 0.3539], ["N", 0.1667, 0.1667, 0.3539], ["N", 0.3333, 0.5, 0.3539], ["N", 0.5, 0.8333, 0.3539], ["N", 0.5, 0.3333, 0.3539], ["N", 0.6667, 0.6667, 0.3539], ["N", 0.8333, 1.0, 0.3539], ["N", 0.6667, 0.1667, 0.3539], ["N", 0.8333, 0.5, 0.3539], ["N", 0.0, 0.8333, 0.3539], ["N", 1.0, 0.3333, 0.3539], ["H", 0.3333, 1.0, 0.3327], ["H", 0.1667, 0.1667, 0.3327], ["H", 0.3333, 0.5, 0.3327], ["H", 0.5, 0.8333, 0.3327], ["H", 0.6667, 0.6667, 0.3327], ["H", 0.6667, 0.1667, 0.3327], ["H", 0.8333, 0.5, 0.3327], ["H", 0.0, 0.8333, 0.3327], ["H", 1.0, 0.3333, 0.3327], ["Ga", 0.003, 0.4936, 0.9999], ["Ga", 0.1671, 0.8275, 0.9982], ["Ga", 0.9962, 0.9973, 0.0003], ["Ga", 0.1694, 0.327, 0.9995], ["Ga", 0.3327, 0.6621, 0.9998], ["Ga", 0.3214, 0.1517, 0.0009], ["Ga", 0.4989, 0.5022, 0.0013], ["Ga", 0.6655, 0.8406, 0.0003], ["Ga", 0.5022, 0.0058, 0.0], ["Ga", 0.6635, 0.3355, 0.9985], ["Ga", 0.8352, 0.6662, 0.0011], ["Ga", 0.8345, 0.1689, 0.9997], ["N", 0.1662, 0.6638, 0.0129], ["N", 0.3307, 0.992, 0.0137], ["N", 0.162, 0.1601, 0.0143], ["N", 0.332, 0.4979, 0.0141], ["N", 0.4967, 0.8345, 0.0129], ["N", 0.4927, 0.3279, 0.0121], ["N", 0.6682, 0.6709, 0.0132], ["N", 0.8327, 0.0021, 0.0136], ["N", 0.6684, 0.1716, 0.013], ["N", 0.834, 0.4972, 0.0126], ["N", 0.0033, 0.8326, 0.0128], ["N", 0.0031, 0.3293, 0.0134], ["Ga", 0.1668, 0.6668, 0.0535], ["Ga", 0.3327, 0.9983, 0.054], ["Ga", 0.1661, 0.1662, 0.0542], ["Ga", 0.3327, 0.4997, 0.0541], ["Ga", 0.4993, 0.8334, 0.0537], ["Ga", 0.4991, 0.3322, 0.0534], ["Ga", 0.6671, 0.6677, 0.0539], ["Ga", 0.8335, 0.0006, 0.054], ["Ga", 0.6672, 0.1676, 0.0536], ["Ga", 0.8335, 0.4991, 0.0535], ["Ga", 0.0014, 0.8338, 0.0536], ["Ga", 0.0006, 0.3326, 0.0537], ["N", 0.0, 0.5, 0.0673], ["N", 0.1667, 0.8333, 0.0673], ["N", 0.0, 0.0, 0.0673], ["N", 0.1667, 0.3333, 0.0673], ["N", 0.3333, 0.6667, 0.0673], ["N", 0.3333, 0.1667, 0.0673], ["N", 0.5, 0.5, 0.0673], ["N", 0.6667, 0.8333, 0.0673], ["N", 0.5, 0.0, 0.0673], ["N", 0.6667, 0.3333, 0.0673], ["N", 0.8333, 0.6667, 0.0673], ["N", 0.8333, 0.1667, 0.0673], ["Ga", 0.0, 0.5, 0.108], ["Ga", 0.1667, 0.8333, 0.108], ["Ga", 0.0, 0.0, 0.108], ["Ga", 0.1667, 0.3333, 0.108], ["Ga", 0.3333, 0.6667, 0.108], ["Ga", 0.3333, 0.1667, 0.108], ["Ga", 0.5, 0.5, 0.108], ["Ga", 0.6667, 0.8333, 0.108], ["Ga", 0.5, 0.0, 0.108], ["Ga", 0.6667, 0.3333, 0.108], ["Ga", 0.8333, 0.6667, 0.108], ["Ga", 0.8333, 0.1667, 0.108], ["N", 0.1667, 0.6667, 0.1213], ["N", 0.3333, 1.0, 0.1213], ["N", 0.1667, 0.1667, 0.1213], ["N", 0.3333, 0.5, 0.1213], ["N", 0.5, 0.8333, 0.1213], ["N", 0.5, 0.3333, 0.1213], ["N", 0.6667, 0.6667, 0.1213], ["N", 0.8333, 1.0, 0.1213], ["N", 0.6667, 0.1667, 0.1213], ["N", 0.8333, 0.5, 0.1213], ["N", 0.0, 0.8333, 0.1213], ["N", 1.0, 0.3333, 0.1213], ["Ga", 0.1667, 0.6667, 0.1619], ["Ga", 0.3333, 1.0, 0.1619], ["Ga", 0.1667, 0.1667, 0.1619], ["Ga", 0.3333, 0.5, 0.1619], ["Ga", 0.5, 0.8333, 0.1619], ["Ga", 0.5, 0.3333, 0.1619], ["Ga", 0.6667, 0.6667, 0.1619], ["Ga", 0.8333, 1.0, 0.1619], ["Ga", 0.6667, 0.1667, 0.1619], ["Ga", 0.8333, 0.5, 0.1619], ["Ga", 0.0, 0.8333, 0.1619], ["Ga", 1.0, 0.3333, 0.1619], ["N", 0.0, 0.5, 0.1752], ["N", 0.1667, 0.8333, 0.1752], ["N", 0.0, 0.0, 0.1752], ["N", 0.1667, 0.3333, 0.1752], ["N", 0.3333, 0.6667, 0.1752], ["N", 0.3333, 0.1667, 0.1752], ["N", 0.5, 0.5, 0.1752], ["N", 0.6667, 0.8333, 0.1752], ["N", 0.5, 0.0, 0.1752], ["N", 0.6667, 0.3333, 0.1752], ["N", 0.8333, 0.6667, 0.1752], ["N", 0.8333, 0.1667, 0.1752], ["Ga", 0.0, 0.5, 0.2159], ["Ga", 0.1667, 0.8333, 0.2159], ["Ga", 0.0, 0.0, 0.2159], ["Ga", 0.1667, 0.3333, 0.2159], ["Ga", 0.3333, 0.6667, 0.2159], ["Ga", 0.3333, 0.1667, 0.2159], ["Ga", 0.5, 0.5, 0.2159], ["Ga", 0.6667, 0.8333, 0.2159], ["Ga", 0.5, 0.0, 0.2159], ["Ga", 0.6667, 0.3333, 0.2159], ["Ga", 0.8333, 0.6667, 0.2159], ["Ga", 0.8333, 0.1667, 0.2159], ["N", 0.1667, 0.6667, 0.2292], ["N", 0.3333, 1.0, 0.2292], ["N", 0.1667, 0.1667, 0.2292], ["N", 0.3333, 0.5, 0.2292], ["N", 0.5, 0.8333, 0.2292], ["N", 0.5, 0.3333, 0.2292], ["N", 0.6667, 0.6667, 0.2292], ["N", 0.8333, 1.0, 0.2292], ["N", 0.6667, 0.1667, 0.2292], ["N", 0.8333, 0.5, 0.2292], ["N", 0.0, 0.8333, 0.2292], ["N", 1.0, 0.3333, 0.2292], ["H", 0.3333, 1.0, 0.2504], ["H", 0.1667, 0.1667, 0.2504], ["H", 0.3333, 0.5, 0.2504], ["H", 0.5, 0.8333, 0.2504], ["H", 0.6667, 0.6667, 0.2504], ["H", 0.6667, 0.1667, 0.2504], ["H", 0.8333, 0.5, 0.2504], ["H", 0.0, 0.8333, 0.2504], ["H", 1.0, 0.3333, 0.2504], ["In", 0.7811, 0.8696, 0.758], ["O", 0.4703, 0.2261, 0.8952], ["La", 0.6825, 0.6541, 0.8146], ["La", 0.1173, 0.8917, 0.8089], ["O", 0.7244, 0.2482, 0.8529], ["O", 0.0758, 0.0937, 0.6681], ["In", 0.4842, 0.1774, 0.645], ["In", 0.3322, 0.2682, 0.8174], ["In", 0.8363, 0.9941, 0.639], ["O", 0.9648, 0.799, 0.9093], ["O", 0.6775, 0.7589, 0.9076], ["O", 0.8203, 0.1457, 0.8056], ["O", 0.5088, 0.0235, 0.6214], ["O", 0.8302, 0.0846, 0.7443], ["La", 0.788, 0.5435, 0.647], ["O", 0.9758, 0.9867, 0.9619], ["La", 0.7671, 0.2769, 0.7165], ["O", 0.7816, 0.0193, 0.6787], ["O", 0.4215, 0.4889, 0.8092], ["O", 0.2864, 0.108, 0.9632], ["O", 0.9657, 0.5154, 0.6215], ["O", 0.6549, 0.3255, 0.6226], ["O", 0.3243, 0.6778, 0.6199], ["O", 0.6503, 0.3467, 0.9595], ["O", 0.6989, 0.4493, 0.8027], ["O", 0.8665, 0.8779, 0.7176], ["La", 0.3409, 0.165, 0.7358], ["O", 0.2711, 0.1666, 0.7787], ["In", 0.6774, 0.6912, 0.9476], ["O", 0.8609, 0.3756, 0.7621], ["O", 0.9743, 0.9473, 0.6192], ["La", 0.4818, 0.5874, 0.8765], ["O", 0.8718, 0.0877, 0.8689], ["La", 0.0425, 0.2078, 0.7728], ["O", 0.8044, 0.373, 0.9063], ["In", 0.1829, 0.4675, 0.9396], ["In", 0.6807, 0.2011, 0.9399], ["O", 0.444, 0.3126, 0.6732], ["In", 0.6522, 0.8252, 0.6962], ["O", 0.2171, 0.6, 0.7319], ["La", 0.8683, 0.3911, 0.813], ["O", 0.3822, 0.8339, 0.7688], ["O", 0.387, 0.8983, 0.8854], ["In", 0.1224, 0.9426, 0.6487], ["O", 0.1647, 0.8112, 0.9581], ["In", 0.9605, 0.0966, 0.7056], ["O", 0.9532, 0.9661, 0.7866], ["O", 0.5737, 0.8206, 0.7346], ["O", 0.8079, 0.3919, 0.6741], ["In", 0.5393, 0.4711, 0.7049], ["O", 0.6906, 0.6526, 0.7645], ["O", 0.6584, 0.8279, 0.622], ["In", 0.9036, 0.0366, 0.8277], ["In", 0.1137, 0.9525, 0.9397], ["In", 0.1989, 0.6875, 0.87], ["O", 0.6415, 0.6428, 0.6796], ["In", 0.2019, 0.4204, 0.7136], ["O", 0.6308, 0.8303, 0.7912], ["In", 0.1851, 0.2605, 0.8903], ["O", 0.5072, 0.0324, 0.9618], ["O", 0.1101, 0.2226, 0.8203], ["O", 0.9168, 0.8551, 0.8378], ["O", 0.1439, 0.4645, 0.7876], ["O", 0.148, 0.2115, 0.7281], ["In", 0.6543, 0.3589, 0.8766], ["In", 0.9943, 0.7896, 0.7118], ["In", 0.2529, 0.2702, 0.6524], ["O", 0.9279, 0.6046, 0.7323], ["O", 0.8377, 0.6693, 0.9626], ["In", 0.8315, 0.7812, 0.8773], ["O", 0.3384, 0.6446, 0.8498], ["La", 0.0025, 0.3741, 0.6506], ["O", 0.1933, 0.9267, 0.7265], ["O", 0.1513, 0.8283, 0.8533], ["O", 0.6879, 0.5549, 0.8651], ["La", 0.365, 0.8568, 0.7187], ["O", 0.0432, 0.4586, 0.8519], ["O", 0.172, 0.6238, 0.9111], ["O", 0.3095, 0.3586, 0.8568], ["O", 0.0201, 0.4822, 0.9619], ["O", 0.5662, 0.5213, 0.6191], ["O", 0.255, 0.4438, 0.6723], ["La", 0.4184, 0.6382, 0.7686], ["O", 0.0329, 0.2833, 0.9102], ["La", 0.8482, 0.0293, 0.9297], ["O", 0.6114, 0.3722, 0.7301], ["La", 0.3913, 0.842, 0.9353], ["O", 0.1808, 0.8367, 0.621], ["In", 0.7561, 0.5073, 0.7608], ["O", 0.9794, 0.76, 0.6696], ["O", 0.9876, 0.3053, 0.7002], ["In", 0.0673, 0.5771, 0.7608], ["La", 0.6156, 0.9826, 0.8646], ["O", 0.6554, 0.7978, 0.8534], ["O", 0.1861, 0.3571, 0.6213], ["O", 0.531, 0.0845, 0.7323], ["O", 0.3965, 0.4725, 0.7316], ["In", 0.2127, 0.4535, 0.8288], ["In", 0.3049, 0.0306, 0.8744], ["O", 0.334, 0.4422, 0.9121], ["La", 0.6085, 0.0168, 0.7735], ["O", 0.8677, 0.1783, 0.6215], ["In", 0.3591, 0.8511, 0.6431], ["O", 0.3333, 0.9952, 0.6684], ["O", 0.6621, 0.0548, 0.9096], ["O", 0.3339, 0.6529, 0.9614], ["O", 0.456, 0.7921, 0.6761], ["O", 0.2015, 0.3193, 0.9624], ["O", 0.3061, 0.1565, 0.6227], ["O", 0.6636, 0.8587, 0.9617], ["O", 0.0077, 0.6586, 0.7932], ["O", 0.8289, 0.1716, 0.9611], ["In", 0.906, 0.2953, 0.8794], ["O", 0.1865, 0.0829, 0.9029], ["La", 0.4577, 0.6107, 0.6449], ["La", 0.9522, 0.5943, 0.9324], ["La", 0.4131, 0.307, 0.9403], ["O", 0.5135, 0.5164, 0.963], ["O", 0.3319, 0.095, 0.8332]]}, "structure_after_r2scan": {"lattice_angstrom": [[9.567, 5.524, 0.0], [-9.567, 5.524, 0.0], [0.0, 0.0, 48.115]], "sites_fractional": [["Ga", 0.9974, 0.5031, 0.585], ["Ga", 0.1698, 0.8316, 0.5834], ["Ga", 0.9983, 0.9954, 0.5835], ["Ga", 0.1691, 0.334, 0.5844], ["Ga", 0.3297, 0.6647, 0.582], ["Ga", 0.3277, 0.1627, 0.5839], ["Ga", 0.508, 0.497, 0.5832], ["Ga", 0.6613, 0.8302, 0.5831], ["Ga", 0.5035, 0.003, 0.583], ["Ga", 0.661, 0.327, 0.5844], ["Ga", 0.8326, 0.6678, 0.5749], ["Ga", 0.8372, 0.1699, 0.5838], ["N", 0.1628, 0.6637, 0.5694], ["N", 0.334, 0.0003, 0.5698], ["N", 0.1626, 0.1639, 0.5704], ["N", 0.3388, 0.4998, 0.5705], ["N", 0.4976, 0.8333, 0.5695], ["N", 0.496, 0.3263, 0.5697], ["N", 0.6666, 0.6687, 0.5682], ["N", 0.8321, 0.9984, 0.5705], ["N", 0.671, 0.1679, 0.5698], ["N", 0.8277, 0.4967, 0.57], ["N", 0.0035, 0.8327, 0.5692], ["N", 0.0032, 0.3384, 0.5708], ["Ga", 0.1658, 0.6661, 0.5292], ["Ga", 0.3339, 0.0007, 0.5295], ["Ga", 0.1667, 0.167, 0.5297], ["Ga", 0.3339, 0.4996, 0.5298], ["Ga", 0.4995, 0.8337, 0.5292], ["Ga", 0.4993, 0.3319, 0.5295], ["Ga", 0.6645, 0.667, 0.5279], ["Ga", 0.8331, 0.0002, 0.5298], ["Ga", 0.6674, 0.1667, 0.5295], ["Ga", 0.8326, 0.497, 0.5288], ["Ga", 0.0029, 0.8356, 0.5283], ["Ga", 0.0008, 0.3342, 0.53], ["N", 0.0, 0.5, 0.5159], ["N", 0.1667, 0.8333, 0.5159], ["N", 0.0, 0.0, 0.5159], ["N", 0.1667, 0.3333, 0.5159], ["N", 0.3333, 0.6667, 0.5159], ["N", 0.3333, 0.1667, 0.5159], ["N", 0.5, 0.5, 0.5159], ["N", 0.6667, 0.8333, 0.5159], ["N", 0.5, 0.0, 0.5159], ["N", 0.6667, 0.3333, 0.5159], ["N", 0.8333, 0.6667, 0.5159], ["N", 0.8333, 0.1667, 0.5159], ["Ga", 0.0, 0.5, 0.4752], ["Ga", 0.1667, 0.8333, 0.4752], ["Ga", 0.0, 0.0, 0.4752], ["Ga", 0.1667, 0.3333, 0.4752], ["Ga", 0.3333, 0.6667, 0.4752], ["Ga", 0.3333, 0.1667, 0.4752], ["Ga", 0.5, 0.5, 0.4752], ["Ga", 0.6667, 0.8333, 0.4752], ["Ga", 0.5, 0.0, 0.4752], ["Ga", 0.6667, 0.3333, 0.4752], ["Ga", 0.8333, 0.6667, 0.4752], ["Ga", 0.8333, 0.1667, 0.4752], ["N", 0.1667, 0.6667, 0.4619], ["N", 0.3333, 1.0, 0.4619], ["N", 0.1667, 0.1667, 0.4619], ["N", 0.3333, 0.5, 0.4619], ["N", 0.5, 0.8333, 0.4619], ["N", 0.5, 0.3333, 0.4619], ["N", 0.6667, 0.6667, 0.4619], ["N", 0.8333, 1.0, 0.4619], ["N", 0.6667, 0.1667, 0.4619], ["N", 0.8333, 0.5, 0.4619], ["N", 0.0, 0.8333, 0.4619], ["N", 1.0, 0.3333, 0.4619], ["Ga", 0.1667, 0.6667, 0.4212], ["Ga", 0.3333, 1.0, 0.4212], ["Ga", 0.1667, 0.1667, 0.4212], ["Ga", 0.3333, 0.5, 0.4212], ["Ga", 0.5, 0.8333, 0.4212], ["Ga", 0.5, 0.3333, 0.4212], ["Ga", 0.6667, 0.6667, 0.4212], ["Ga", 0.8333, 1.0, 0.4212], ["Ga", 0.6667, 0.1667, 0.4212], ["Ga", 0.8333, 0.5, 0.4212], ["Ga", 0.0, 0.8333, 0.4212], ["Ga", 1.0, 0.3333, 0.4212], ["N", 0.0, 0.5, 0.4079], ["N", 0.1667, 0.8333, 0.4079], ["N", 0.0, 0.0, 0.4079], ["N", 0.1667, 0.3333, 0.4079], ["N", 0.3333, 0.6667, 0.4079], ["N", 0.3333, 0.1667, 0.4079], ["N", 0.5, 0.5, 0.4079], ["N", 0.6667, 0.8333, 0.4079], ["N", 0.5, 0.0, 0.4079], ["N", 0.6667, 0.3333, 0.4079], ["N", 0.8333, 0.6667, 0.4079], ["N", 0.8333, 0.1667, 0.4079], ["Ga", 0.0, 0.5, 0.3672], ["Ga", 0.1667, 0.8333, 0.3672], ["Ga", 0.0, 0.0, 0.3672], ["Ga", 0.1667, 0.3333, 0.3672], ["Ga", 0.3333, 0.6667, 0.3672], ["Ga", 0.3333, 0.1667, 0.3672], ["Ga", 0.5, 0.5, 0.3672], ["Ga", 0.6667, 0.8333, 0.3672], ["Ga", 0.5, 0.0, 0.3672], ["Ga", 0.6667, 0.3333, 0.3672], ["Ga", 0.8333, 0.6667, 0.3672], ["Ga", 0.8333, 0.1667, 0.3672], ["N", 0.1667, 0.6667, 0.3539], ["N", 0.3333, 1.0, 0.3539], ["N", 0.1667, 0.1667, 0.3539], ["N", 0.3333, 0.5, 0.3539], ["N", 0.5, 0.8333, 0.3539], ["N", 0.5, 0.3333, 0.3539], ["N", 0.6667, 0.6667, 0.3539], ["N", 0.8333, 1.0, 0.3539], ["N", 0.6667, 0.1667, 0.3539], ["N", 0.8333, 0.5, 0.3539], ["N", 0.0, 0.8333, 0.3539], ["N", 1.0, 0.3333, 0.3539], ["H", 0.3333, 1.0, 0.3327], ["H", 0.1667, 0.1667, 0.3327], ["H", 0.3333, 0.5, 0.3327], ["H", 0.5, 0.8333, 0.3327], ["H", 0.6667, 0.6667, 0.3327], ["H", 0.6667, 0.1667, 0.3327], ["H", 0.8333, 0.5, 0.3327], ["H", 0.0, 0.8333, 0.3327], ["H", 1.0, 0.3333, 0.3327], ["Ga", 0.0027, 0.4963, 0.9994], ["Ga", 0.1674, 0.8304, 0.9988], ["Ga", 0.998, 0.0008, 0.0024], ["Ga", 0.1723, 0.3305, 0.9999], ["Ga", 0.3324, 0.664, 0.0001], ["Ga", 0.3285, 0.1599, 0.0018], ["Ga", 0.5038, 0.5086, 0.0002], ["Ga", 0.6681, 0.8408, 0.9999], ["Ga", 0.5018, 0.0046, 0.9984], ["Ga", 0.6632, 0.3366, 0.9989], ["Ga", 0.8361, 0.6665, 0.0013], ["Ga", 0.8337, 0.1714, 0.0002], ["N", 0.1662, 0.6657, 0.013], ["N", 0.3334, 0.9952, 0.0133], ["N", 0.1658, 0.1642, 0.0149], ["N", 0.3356, 0.5013, 0.0139], ["N", 0.499, 0.8357, 0.0124], ["N", 0.4963, 0.3349, 0.0127], ["N", 0.6713, 0.6739, 0.0134], ["N", 0.8324, 0.0044, 0.0139], ["N", 0.6656, 0.1707, 0.0129], ["N", 0.8344, 0.4974, 0.0129], ["N", 0.0032, 0.8342, 0.0135], ["N", 0.0046, 0.3325, 0.0132], ["Ga", 0.1666, 0.6667, 0.0536], ["Ga", 0.3334, 0.9985, 0.0538], ["Ga", 0.1667, 0.167, 0.0546], ["Ga", 0.3336, 0.5001, 0.054], ["Ga", 0.4997, 0.8339, 0.0533], ["Ga", 0.4998, 0.3339, 0.0536], ["Ga", 0.6672, 0.6679, 0.0539], ["Ga", 0.8328, 0.0007, 0.0542], ["Ga", 0.6661, 0.1672, 0.0535], ["Ga", 0.8335, 0.499, 0.0536], ["Ga", 0.0011, 0.8334, 0.054], ["Ga", 0.0009, 0.3333, 0.0536], ["N", 0.0, 0.5, 0.0673], ["N", 0.1667, 0.8333, 0.0673], ["N", 0.0, 0.0, 0.0673], ["N", 0.1667, 0.3333, 0.0673], ["N", 0.3333, 0.6667, 0.0673], ["N", 0.3333, 0.1667, 0.0673], ["N", 0.5, 0.5, 0.0673], ["N", 0.6667, 0.8333, 0.0673], ["N", 0.5, 0.0, 0.0673], ["N", 0.6667, 0.3333, 0.0673], ["N", 0.8333, 0.6667, 0.0673], ["N", 0.8333, 0.1667, 0.0673], ["Ga", 0.0, 0.5, 0.108], ["Ga", 0.1667, 0.8333, 0.108], ["Ga", 0.0, 0.0, 0.108], ["Ga", 0.1667, 0.3333, 0.108], ["Ga", 0.3333, 0.6667, 0.108], ["Ga", 0.3333, 0.1667, 0.108], ["Ga", 0.5, 0.5, 0.108], ["Ga", 0.6667, 0.8333, 0.108], ["Ga", 0.5, 0.0, 0.108], ["Ga", 0.6667, 0.3333, 0.108], ["Ga", 0.8333, 0.6667, 0.108], ["Ga", 0.8333, 0.1667, 0.108], ["N", 0.1667, 0.6667, 0.1213], ["N", 0.3333, 1.0, 0.1213], ["N", 0.1667, 0.1667, 0.1213], ["N", 0.3333, 0.5, 0.1213], ["N", 0.5, 0.8333, 0.1213], ["N", 0.5, 0.3333, 0.1213], ["N", 0.6667, 0.6667, 0.1213], ["N", 0.8333, 1.0, 0.1213], ["N", 0.6667, 0.1667, 0.1213], ["N", 0.8333, 0.5, 0.1213], ["N", 0.0, 0.8333, 0.1213], ["N", 1.0, 0.3333, 0.1213], ["Ga", 0.1667, 0.6667, 0.1619], ["Ga", 0.3333, 1.0, 0.1619], ["Ga", 0.1667, 0.1667, 0.1619], ["Ga", 0.3333, 0.5, 0.1619], ["Ga", 0.5, 0.8333, 0.1619], ["Ga", 0.5, 0.3333, 0.1619], ["Ga", 0.6667, 0.6667, 0.1619], ["Ga", 0.8333, 1.0, 0.1619], ["Ga", 0.6667, 0.1667, 0.1619], ["Ga", 0.8333, 0.5, 0.1619], ["Ga", 0.0, 0.8333, 0.1619], ["Ga", 1.0, 0.3333, 0.1619], ["N", 0.0, 0.5, 0.1752], ["N", 0.1667, 0.8333, 0.1752], ["N", 0.0, 0.0, 0.1752], ["N", 0.1667, 0.3333, 0.1752], ["N", 0.3333, 0.6667, 0.1752], ["N", 0.3333, 0.1667, 0.1752], ["N", 0.5, 0.5, 0.1752], ["N", 0.6667, 0.8333, 0.1752], ["N", 0.5, 0.0, 0.1752], ["N", 0.6667, 0.3333, 0.1752], ["N", 0.8333, 0.6667, 0.1752], ["N", 0.8333, 0.1667, 0.1752], ["Ga", 0.0, 0.5, 0.2159], ["Ga", 0.1667, 0.8333, 0.2159], ["Ga", 0.0, 0.0, 0.2159], ["Ga", 0.1667, 0.3333, 0.2159], ["Ga", 0.3333, 0.6667, 0.2159], ["Ga", 0.3333, 0.1667, 0.2159], ["Ga", 0.5, 0.5, 0.2159], ["Ga", 0.6667, 0.8333, 0.2159], ["Ga", 0.5, 0.0, 0.2159], ["Ga", 0.6667, 0.3333, 0.2159], ["Ga", 0.8333, 0.6667, 0.2159], ["Ga", 0.8333, 0.1667, 0.2159], ["N", 0.1667, 0.6667, 0.2292], ["N", 0.3333, 1.0, 0.2292], ["N", 0.1667, 0.1667, 0.2292], ["N", 0.3333, 0.5, 0.2292], ["N", 0.5, 0.8333, 0.2292], ["N", 0.5, 0.3333, 0.2292], ["N", 0.6667, 0.6667, 0.2292], ["N", 0.8333, 1.0, 0.2292], ["N", 0.6667, 0.1667, 0.2292], ["N", 0.8333, 0.5, 0.2292], ["N", 0.0, 0.8333, 0.2292], ["N", 1.0, 0.3333, 0.2292], ["H", 0.3333, 1.0, 0.2504], ["H", 0.1667, 0.1667, 0.2504], ["H", 0.3333, 0.5, 0.2504], ["H", 0.5, 0.8333, 0.2504], ["H", 0.6667, 0.6667, 0.2504], ["H", 0.6667, 0.1667, 0.2504], ["H", 0.8333, 0.5, 0.2504], ["H", 0.0, 0.8333, 0.2504], ["H", 1.0, 0.3333, 0.2504], ["In", 0.7729, 0.855, 0.7581], ["O", 0.4861, 0.2252, 0.8985], ["La", 0.6852, 0.6538, 0.8141], ["La", 0.1185, 0.8902, 0.8143], ["O", 0.7326, 0.2679, 0.854], ["O", 0.0994, 0.0836, 0.673], ["In", 0.4857, 0.1667, 0.6449], ["In", 0.3227, 0.2543, 0.8173], ["In", 0.8213, 0.9827, 0.6378], ["O", 0.8971, 0.815, 0.9156], ["O", 0.6127, 0.7437, 0.9076], ["O", 0.7855, 0.1174, 0.8099], ["O", 0.5114, 0.0155, 0.6211], ["O", 0.7977, 0.0594, 0.7443], ["La", 0.783, 0.529, 0.6481], ["O", 0.987, 0.0014, 0.9642], ["La", 0.754, 0.2483, 0.7178], ["O", 0.7845, 0.0042, 0.6787], ["O", 0.4205, 0.4757, 0.8083], ["O", 0.3074, 0.1281, 0.9641], ["O", 0.9648, 0.507, 0.6224], ["O", 0.6548, 0.3174, 0.6223], ["O", 0.3198, 0.6648, 0.62], ["O", 0.6353, 0.3361, 0.9606], ["O", 0.7163, 0.4639, 0.8038], ["O", 0.8626, 0.864, 0.7181], ["La", 0.3314, 0.1489, 0.739], ["O", 0.2926, 0.1238, 0.7832], ["In", 0.7003, 0.7024, 0.9434], ["O", 0.8335, 0.3355, 0.764], ["O", 0.9778, 0.9525, 0.6211], ["La", 0.4582, 0.5785, 0.8748], ["O", 0.9335, 0.1192, 0.8697], ["La", 0.9932, 0.2069, 0.7726], ["O", 0.8148, 0.4053, 0.9067], ["In", 0.1804, 0.4686, 0.9389], ["In", 0.6751, 0.2042, 0.9391], ["O", 0.4501, 0.3014, 0.6724], ["In", 0.6512, 0.8114, 0.6964], ["O", 0.2255, 0.5868, 0.731], ["La", 0.8731, 0.3962, 0.8136], ["O", 0.3449, 0.797, 0.7688], ["O", 0.4107, 0.9061, 0.8851], ["In", 0.1206, 0.9293, 0.6501], ["O", 0.1552, 0.8178, 0.9593], ["In", 0.9629, 0.0804, 0.7055], ["O", 0.9335, 0.9568, 0.7878], ["O", 0.5584, 0.7968, 0.7338], ["O", 0.8044, 0.3782, 0.6753], ["In", 0.5378, 0.4514, 0.7047], ["O", 0.6888, 0.6374, 0.7635], ["O", 0.6493, 0.8153, 0.6212], ["In", 0.8991, 0.0275, 0.8286], ["In", 0.1323, 0.9768, 0.9432], ["In", 0.1999, 0.6811, 0.8689], ["O", 0.637, 0.6271, 0.6803], ["In", 0.1951, 0.3991, 0.7149], ["O", 0.6098, 0.8027, 0.7898], ["In", 0.152, 0.2409, 0.8871], ["O", 0.5119, 0.0156, 0.9595], ["O", 0.1039, 0.216, 0.8153], ["O", 0.915, 0.8458, 0.8395], ["O", 0.1383, 0.4622, 0.7869], ["O", 0.1258, 0.1932, 0.7343], ["In", 0.6579, 0.3745, 0.8779], ["In", 0.9936, 0.7772, 0.7132], ["In", 0.2555, 0.2586, 0.6525], ["O", 0.9561, 0.616, 0.7396], ["O", 0.8394, 0.6596, 0.9632], ["In", 0.8061, 0.7911, 0.8777], ["O", 0.335, 0.6452, 0.8455], ["La", 0.9992, 0.3635, 0.6516], ["O", 0.1937, 0.9143, 0.7263], ["O", 0.1481, 0.8302, 0.8615], ["O", 0.6712, 0.5629, 0.8659], ["La", 0.3602, 0.8409, 0.7157], ["O", 0.0466, 0.4566, 0.8534], ["O", 0.1931, 0.6338, 0.9107], ["O", 0.2908, 0.3459, 0.8555], ["O", 0.0176, 0.4908, 0.9613], ["O", 0.5637, 0.5135, 0.6193], ["O", 0.2589, 0.4284, 0.6739], ["La", 0.4167, 0.6072, 0.7663], ["O", 0.0297, 0.2911, 0.9135], ["La", 0.8674, 0.0485, 0.9317], ["O", 0.6197, 0.3632, 0.7302], ["La", 0.448, 0.8265, 0.9324], ["O", 0.1789, 0.8293, 0.6211], ["In", 0.7639, 0.4959, 0.7606], ["O", 0.9779, 0.7441, 0.671], ["O", 0.9821, 0.2843, 0.7007], ["In", 0.1262, 0.6313, 0.7656], ["La", 0.6198, 0.0083, 0.8612], ["O", 0.6773, 0.8389, 0.8522], ["O", 0.1822, 0.3449, 0.6223], ["O", 0.5165, 0.0614, 0.7336], ["O", 0.387, 0.4287, 0.7323], ["In", 0.2064, 0.4442, 0.8272], ["In", 0.3142, 0.0315, 0.8792], ["O", 0.3184, 0.4313, 0.909], ["La", 0.583, 0.9878, 0.7745], ["O", 0.8633, 0.1724, 0.6219], ["In", 0.3601, 0.8417, 0.6419], ["O", 0.3351, 0.9794, 0.6686], ["O", 0.7055, 0.0989, 0.9053], ["O", 0.3294, 0.6528, 0.9619], ["O", 0.4609, 0.7852, 0.675], ["O", 0.206, 0.3271, 0.9628], ["O", 0.3084, 0.1482, 0.6228], ["O", 0.6741, 0.8598, 0.961], ["O", 0.0315, 0.6613, 0.8003], ["O", 0.8243, 0.1774, 0.9619], ["In", 0.902, 0.3016, 0.8827], ["O", 0.1893, 0.0867, 0.9053], ["La", 0.4527, 0.5975, 0.6454], ["La", 0.9766, 0.6211, 0.9318], ["La", 0.415, 0.3231, 0.9391], ["O", 0.5274, 0.5327, 0.9619], ["O", 0.3284, 0.0932, 0.8385]]}, "definitions": "The barrier for holes is the channel's valence edge less the insulator's, and that for electrons is the insulator's conduction edge less the channel's. By our own rule, the glass's valence edge passes over one filled level for every 20 anions, which in oxides usually puts it 0.2 to 0.7 eV under the highest, and with nitrogen can put it further. Its conduction edge passes over up to as many empty levels that are spread over fewer than ten atoms.", "run_times": ["r²SCAN and HSE06 on the channel's crystal (4 atoms): 11 s on 16 vCPUs (Intel Xeon).", "melt, quench and vibrations of the glass with PET-MAD, 6 runs (105 atoms): 1,956 to 1,993 s each on 4 vCPUs (AMD EPYC).", "r²SCAN relaxation of the glass in the DFT code, 6 runs (105 atoms): 412 to 1,468 s each on 16 vCPUs (Intel Xeon).", "levels of the glass in the DFT code, once with HSE06 and twice with dielectric-dependent PBE0, 6 runs (105 atoms): 427 to 1,311 s each on 16 vCPUs (Intel Xeon).", "melt and quench of the insulator on the channel with PET-MAD, 10 runs (287 atoms): 978 to 1,679 s each on 16 vCPUs (AMD EPYC).", "r²SCAN relaxation of the stack in the DFT code, 10 runs (377 atoms): 494 to 1,819 s each on 16 vCPUs (Intel Xeon)."]}